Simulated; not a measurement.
{"formula": "Cs3La3US8", "space_group": "R-3m", "property": "Bader charges", "method": {"name": "r²SCAN+rVV10, with Bader's analysis of the density", "program": "our DFT code", "known_error": "In our tests on over 100 crystals, our DFT code's and VASP's mean charges of an element differed by 0.01 e in the median, and by about 0.3 e at most, in perchlorates, where our DFT code's match a calculation with all the electrons."}, "notes": ["Sites are numbered by element in the order of the structure's list, and are given only where an element's atoms differ by 0.05 e or more.", "A Bader charge is not an oxidation state: in a salt it's usually smaller, and in an alloy it also counts how the atoms share the space.", "Our own script averages the atoms' charges, and gives any maximum of the density on a bond between two like atoms of a non-metal or metalloid to those atoms.", "The values leave out spin–orbit coupling.", "The remaining notes are on the crystal's structure and ground state.", "A partly filled 5f shell has several states in r²SCAN, and a calculation can end in one that is up to 0.1 eV per atom above the lowest, with another gap and another ranking of the magnetic orders.", "The ground state's moments on uranium are the spins alone, without the orbital moments that spin–orbit coupling brings. The real moments on uranium, and their order, may be quite different, or they may vanish.", "r²SCAN puts the filled 5f levels of uranium too high and the empty ones too low, so the real gap may be much wider than r²SCAN's.", "r²SCAN+rVV10 can choose the wrong magnetic order, or give one to a crystal that really has none."], "caution": "The crystal's structure or ground state is in some doubt; see the notes after the results.", "structure": {"cell": {"a": 8.489, "c": 24.341}, "sites": [["Cs", "9d", 0.5, 0, 0.5], ["La", "9e", 0.5, 0, 0], ["U", "3a", 0, 0, 0], ["S", "6c", 0, 0, 0.2707], ["S", "18h", 0.1578, 0.8422, 0.0598]], "relaxed_in": "r²SCAN+rVV10", "starting_structure": "a calculated one from the Alexandria database"}, "values": {"mean_charges_e": {"Cs": 0.81, "La": 1.93, "U": 2.14, "S": -1.29}, "charges_of_unlike_sites_e": {"S1": -1.35, "S2": -1.28}, "mean_basin_volumes_Å3": {"Cs": 38.1, "La": 21.7, "U": 20.0, "S": 35.0}}, "ground_state": {"method": "r²SCAN+rVV10", "program": "our DFT code", "energy_above_hull_meV_per_atom": 24, "magnetic_order": "ferromagnetic", "kind_of_order_is_decided_in_this_method": false}, "notes_on_the_results": {"notes": ["The basins leave out 5% of the cell, where the density is under 0.001 electrons per bohr³.", "The remaining notes are on the crystal's structure and ground state.", "The magnetic order is undecided, since an order that lay near or below parallel spins in rougher runs has no final run on this structure.", "A distortion to a lower symmetry shifts atoms by up to 0.01 Å, which is averaged out in the structure that is given."]}, "run_times": {"this_property": ["Our DFT code, r²SCAN+rVV10 single point with Bader charges (30 atoms, 48 k-points, spin-polarised): 17 min on 16 vCPUs (Intel Xeon)."]}}